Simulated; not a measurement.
{"material": "amorphous BaSiO₃ on GaN", "family": "amorphous insulators on GaN and silicon carbide", "design": {"channel": "GaN", "host": "Ba", "guest": "Si", "share": 0.5, "nitrogen": 0}, "what": "one cell of amorphous BaSiO₃", "formula": "Ba21O63Si21", "method": "Quenched from the melt with the learned potential PET-MAD, which also gave the vibrations, and relaxed with its cell in r²SCAN (our DFT code). The gap with vibrations is from one snapshot, so its difference from the gap at rest is noisy. A gap is at Γ. It passes over one filled level for every 20 anions, and up to as many empty ones that are spread over fewer than ten atoms. The optical permittivity is from r²SCAN in VASP.", "check_against_measurements": {"summary": "Barriers for holes were compared with 18 photoemission values from three groups, mostly of simple oxides on GaN. A change of insulator within one group's values was 0.63 eV off, against 1.03 eV for predicting no change, but among the metal oxides alone it was hardly better than predicting no change. Barriers for electrons failed the same check (1.6 eV off, no better than no change), and oxynitrides, the interface's own dipole and the other properties are unchecked.", "properties": {"barrier for holes": {"bar": "missed, with an error in a change of 0.63 eV, where 0.5 was allowed and predicting no change gives 1.03", "least_change_taken_as_resolved": "0.65 eV"}}, "failed": {"barrier for electrons": "an error in a change of 1.63 eV, against a bar of 0.50 and 1.60 for predicting no change"}}, "known_limit": "Against 12 measured cases on GaN and SiC, ten of this method's conduction edges were within about 0.8 eV, as often high as low. MgO's was about 3 eV too low, and that of an oxide of Al and Ti 1.5 eV too high. So a change in the barrier for electrons between insulators was no better than predicting none.", "caveats": ["By our own rule, a cell is partly crystallised if its cations' strongest Bragg peak is over half a perfect crystal's. Glassy ones have 0.15 to 0.4 of it, and some lie between.", "The hybrid's gaps of these glasses can miss those of real films by about 2 eV either way. Silica's is 9.9 eV against a measured 8.9 (Afanas'ev and Stesmans, 2000), and MgO's barriers on GaN are 2.3 eV for holes and 0.1 for electrons, against a measured 1.2 and 2.8 (Supardan and colleagues, 2019)."], "quench_ps": 13.8, "partly_crystallised": false, "density_g_cm3": 4.028, "optical_permittivity_zz": 2.68, "gap_ev": {"r2scan": 4.307, "hse06": 5.303, "dielectric_dependent_pbe0": 7.19, "dielectric_dependent_pbe0_with_vibrations": 6.925}, "cations": {"Ba": {"anions_around": 6.143, "median_bond_angstrom": 2.725}, "Si": {"anions_around": 4.0, "median_bond_angstrom": 1.633}}, "largest_force_left_ev_angstrom": 0.046, "structure_from_learned_potential": {"lattice_angstrom": [[12.253, 0.0, 0.0], [0.0, 12.253, 0.0], [0.0, 0.0, 12.253]], "sites_fractional": [["O", 0.248, 0.4788, 0.1904], ["O", 0.8329, 0.141, 0.7396], ["O", 0.0033, 0.8483, 0.2146], ["O", 0.0829, 0.0465, 0.1835], ["O", 0.3417, 0.224, 0.9673], ["O", 0.5242, 0.0044, 0.6618], ["Si", 0.3395, 0.093, 0.9518], ["Si", 0.2961, 0.484, 0.3119], ["Si", 0.9768, 0.9728, 0.1611], ["O", 0.3894, 0.0171, 0.047], ["Ba", 0.765, 0.5165, 0.666], ["O", 0.0095, 0.4742, 0.7819], ["O", 0.0516, 0.2664, 0.8342], ["Si", 0.7601, 0.247, 0.7766], ["Si", 0.7406, 0.0653, 0.234], ["O", 0.4344, 0.0018, 0.4632], ["Ba", 0.1024, 0.8776, 0.9027], ["Si", 0.4253, 0.5722, 0.7092], ["O", 0.6975, 0.7252, 0.5885], ["O", 0.8475, 0.3465, 0.8051], ["Ba", 0.6303, 0.7955, 0.78], ["Ba", 0.4002, 0.7817, 0.0181], ["Ba", 0.0914, 0.1893, 0.0328], ["O", 0.5085, 0.595, 0.0475], ["O", 0.9141, 0.6736, 0.8029], ["O", 0.1905, 0.8091, 0.6945], ["Ba", 0.0858, 0.462, 0.5176], ["O", 0.068, 0.6976, 0.444], ["O", 0.1138, 0.673, 0.2402], ["O", 0.8079, 0.9691, 0.6155], ["Ba", 0.8772, 0.7011, 0.3338], ["O", 0.5354, 0.743, 0.4452], ["O", 0.0792, 0.627, 0.6611], ["O", 0.9858, 0.1662, 0.3671], ["Si", 0.9716, 0.3659, 0.8542], ["O", 0.7113, 0.1591, 0.1466], ["Ba", 0.4085, 0.3729, 0.0962], ["O", 0.3291, 0.225, 0.235], ["O", 0.2435, 0.804, 0.3614], ["Ba", 0.1308, 0.1215, 0.7141], ["O", 0.8132, 0.5144, 0.2656], ["O", 0.6928, 0.2954, 0.6736], ["O", 0.2515, 0.3743, 0.3831], ["Si", 0.8412, 0.0034, 0.7407], ["Ba", 0.7616, 0.3393, 0.0602], ["Ba", 0.2884, 0.9882, 0.244], ["Ba", 0.5286, 0.3599, 0.4706], ["O", 0.4458, 0.1971, 0.5793], ["O", 0.0127, 0.697, 0.0599], ["O", 0.5591, 0.4193, 0.9386], ["Si", 0.1688, 0.6978, 0.3608], ["O", 0.9583, 0.3775, 0.3468], ["Ba", 0.8201, 0.1852, 0.5157], ["Si", 0.5905, 0.6665, 0.5366], ["O", 0.9709, 0.9751, 0.7588], ["O", 0.9609, 0.396, 0.9806], ["O", 0.2015, 0.1608, 0.3962], ["O", 0.4426, 0.4532, 0.6628], ["O", 0.2982, 0.6171, 0.6873], ["O", 0.618, 0.5455, 0.4975], ["O", 0.2428, 0.5848, 0.3853], ["O", 0.1375, 0.6518, 0.8431], ["Si", 0.6261, 0.8429, 0.1563], ["Ba", 0.6445, 0.9287, 0.4676], ["O", 0.3316, 0.021, 0.6592], ["O", 0.9568, 0.9538, 0.032], ["O", 0.4991, 0.6635, 0.6415], ["O", 0.5068, 0.8054, 0.1977], ["Si", 0.0835, 0.1486, 0.4604], ["O", 0.4309, 0.078, 0.8455], ["Ba", 0.8286, 0.7739, 0.9863], ["Si", 0.553, 0.5514, 0.9303], ["O", 0.7242, 0.7629, 0.1983], ["Si", 0.4325, 0.0696, 0.5737], ["O", 0.6876, 0.2224, 0.882], ["O", 0.0742, 0.0326, 0.518], ["O", 0.6257, 0.8472, 0.0221], ["Si", 0.0861, 0.7652, 0.1451], ["Si", 0.9889, 0.2652, 0.278], ["O", 0.4249, 0.8641, 0.8029], ["O", 0.9259, 0.2611, 0.1669], ["Ba", 0.4923, 0.2874, 0.7841], ["O", 0.1185, 0.2852, 0.2435], ["Si", 0.0211, 0.6056, 0.7845], ["O", 0.8625, 0.0099, 0.2198], ["O", 0.2208, 0.0529, 0.9075], ["O", 0.651, 0.9667, 0.2033], ["O", 0.6611, 0.6089, 0.8792], ["O", 0.4503, 0.5866, 0.8395], ["Ba", 0.999, 0.8525, 0.5827], ["Ba", 0.6206, 0.0531, 0.9866], ["Si", 0.8365, 0.4421, 0.3756], ["Ba", 0.3503, 0.8142, 0.5353], ["O", 0.8783, 0.5204, 0.476], ["Ba", 0.0428, 0.4936, 0.1409], ["Si", 0.424, 0.9825, 0.7533], ["O", 0.4265, 0.4759, 0.3126], ["O", 0.7459, 0.3545, 0.409], ["O", 0.7634, 0.9504, 0.8334], ["Si", 0.1892, 0.6828, 0.7201], ["Ba", 0.575, 0.6149, 0.2643], ["O", 0.1933, 0.8218, 0.0966], ["Si", 0.233, 0.2602, 0.3121], ["O", 0.0677, 0.2475, 0.5464], ["O", 0.7229, 0.0892, 0.3618]]}, "structure_after_r2scan": {"lattice_angstrom": [[11.92, 0.528, 0.07], [0.528, 12.834, 0.072], [0.07, 0.072, 12.099]], "sites_fractional": [["O", 0.2312, 0.4699, 0.1972], ["O", 0.8538, 0.1383, 0.7196], ["O", 0.0176, 0.861, 0.1951], ["O", 0.9941, 0.0124, 0.0393], ["O", 0.3606, 0.2407, 0.9637], ["O", 0.5551, 0.0607, 0.6547], ["Si", 0.3701, 0.1155, 0.9518], ["Si", 0.2718, 0.4765, 0.322], ["Si", 0.9283, 0.9393, 0.123], ["O", 0.4163, 0.0449, 0.0541], ["Ba", 0.7368, 0.5006, 0.6833], ["O", 0.9981, 0.4709, 0.7705], ["O", 0.0653, 0.2785, 0.8556], ["Si", 0.775, 0.2413, 0.7644], ["Si", 0.7239, 0.0577, 0.2304], ["O", 0.448, 0.032, 0.4725], ["Ba", 0.0212, 0.8399, 0.8965], ["Si", 0.4404, 0.5825, 0.7239], ["O", 0.6958, 0.7287, 0.5834], ["O", 0.8577, 0.3352, 0.7909], ["Ba", 0.6668, 0.7811, 0.7954], ["Ba", 0.3724, 0.85, 0.9912], ["Ba", 0.1036, 0.166, 0.0359], ["O", 0.5224, 0.5878, 0.0681], ["O", 0.901, 0.6679, 0.8068], ["O", 0.1902, 0.7878, 0.7179], ["Ba", 0.0719, 0.4335, 0.5365], ["O", 0.0136, 0.6953, 0.4067], ["O", 0.173, 0.7072, 0.2462], ["O", 0.8357, 0.9874, 0.5765], ["Ba", 0.8087, 0.6727, 0.3831], ["O", 0.5111, 0.7818, 0.4681], ["O", 0.0779, 0.6225, 0.6565], ["O", 0.0185, 0.1464, 0.3628], ["Si", 0.9686, 0.3717, 0.8564], ["O", 0.6903, 0.1494, 0.1425], ["Ba", 0.4077, 0.3908, 0.0961], ["O", 0.3599, 0.248, 0.2419], ["O", 0.2134, 0.7604, 0.4527], ["Ba", 0.1277, 0.1157, 0.7304], ["O", 0.8321, 0.5047, 0.2638], ["O", 0.7003, 0.2926, 0.6634], ["O", 0.2403, 0.3672, 0.3898], ["Si", 0.8592, 0.0068, 0.707], ["Ba", 0.7528, 0.3213, 0.0628], ["Ba", 0.4389, 0.0542, 0.2594], ["Ba", 0.534, 0.3901, 0.4716], ["O", 0.4422, 0.2337, 0.5651], ["O", 0.01, 0.6772, 0.1008], ["O", 0.5636, 0.4234, 0.9409], ["Si", 0.1457, 0.6865, 0.3773], ["O", 0.9598, 0.3491, 0.3571], ["Ba", 0.8179, 0.1832, 0.4896], ["Si", 0.5761, 0.6903, 0.5413], ["O", 0.9897, 0.9685, 0.7321], ["O", 0.9312, 0.4169, 0.9752], ["O", 0.2351, 0.1594, 0.3931], ["O", 0.4998, 0.4742, 0.6812], ["O", 0.3043, 0.596, 0.698], ["O", 0.5994, 0.5834, 0.4743], ["O", 0.1945, 0.5613, 0.3974], ["O", 0.1264, 0.6263, 0.8448], ["Si", 0.6022, 0.8471, 0.155], ["Ba", 0.6517, 0.9326, 0.4889], ["O", 0.3553, 0.0671, 0.6711], ["O", 0.8505, 0.8716, 0.0471], ["O", 0.4995, 0.6778, 0.6581], ["O", 0.4695, 0.8514, 0.1888], ["Si", 0.1187, 0.1347, 0.4615], ["O", 0.4758, 0.0922, 0.8555], ["Ba", 0.792, 0.6774, 0.0523], ["Si", 0.5568, 0.5511, 0.9441], ["O", 0.6736, 0.7539, 0.2233], ["Si", 0.4453, 0.1114, 0.5725], ["O", 0.7063, 0.2158, 0.8745], ["O", 0.1363, 0.0215, 0.5171], ["O", 0.6151, 0.8345, 0.0213], ["Si", 0.096, 0.7594, 0.1439], ["Si", 0.0035, 0.249, 0.2796], ["O", 0.471, 0.8983, 0.7728], ["O", 0.9331, 0.2453, 0.1711], ["Ba", 0.5015, 0.2953, 0.789], ["O", 0.1333, 0.2691, 0.2379], ["Si", 0.0116, 0.5964, 0.7781], ["O", 0.8529, 0.0059, 0.2175], ["O", 0.2593, 0.0675, 0.904], ["O", 0.643, 0.9617, 0.1958], ["O", 0.6706, 0.5944, 0.8907], ["O", 0.4532, 0.6, 0.8566], ["Ba", 0.0283, 0.8563, 0.5473], ["Ba", 0.6809, 0.0272, 0.9688], ["Si", 0.835, 0.425, 0.3696], ["Ba", 0.3327, 0.8664, 0.5677], ["O", 0.8577, 0.4847, 0.4854], ["Ba", 0.0285, 0.4854, 0.1472], ["Si", 0.4649, 0.0195, 0.7486], ["O", 0.4043, 0.4851, 0.3262], ["O", 0.7348, 0.35, 0.3785], ["O", 0.7746, 0.9513, 0.7881], ["Si", 0.1878, 0.665, 0.7267], ["Ba", 0.4756, 0.6664, 0.2778], ["O", 0.1774, 0.7984, 0.0476], ["Si", 0.2491, 0.2614, 0.3142], ["O", 0.0816, 0.226, 0.5482], ["O", 0.6936, 0.0835, 0.3573]]}, "run_times": ["r²SCAN and HSE06 on the channel's crystal in our DFT code (4 atoms): 11 s on 16 vCPUs (Intel Xeon).", "melt, quench and vibrations of the glass with PET-MAD, 6 runs (105 atoms): 1,019 to 1,570 s each on 4 vCPUs (AMD EPYC, Intel Xeon).", "r²SCAN relaxation of the glass in our DFT code, 6 runs (105 atoms): 133 to 418 s each on 16 vCPUs (AMD EPYC).", "levels of the glass in our DFT code, once with HSE06 and twice with dielectric-dependent PBE0, 6 runs (105 atoms): 228 to 705 s each on 16 vCPUs (AMD EPYC, Intel Xeon).", "melt and quench of the insulator on the channel with PET-MAD, 10 runs (287 atoms): 777 to 1,509 s each on 16 vCPUs (AMD EPYC, Intel Xeon).", "r²SCAN relaxation of the stack in our DFT code, 10 runs (377 atoms): 373 to 1,423 s each on 16 vCPUs (AMD EPYC, Intel Xeon)."]}